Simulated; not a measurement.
{"formula": "FeCo6", "space_group": "I4/mmm", "property": "plasma frequency and Fermi velocity", "method": {"name": "r²SCAN", "program": "The DFT code and BoltzTraP2 26.3.1", "known_error": "In our tests on 28 metals, its plasma frequencies missed the measured ones by 13% in the median and were mostly too high, most of all in the magnets Fe and FeSn, at 1.7 and 2.6 times the measured."}, "notes": ["BoltzTraP2 interpolated the bands from 1596 irreducible k-points. The sums over the Fermi surface are at 300 K, without spin–orbit coupling. The plasma frequency is Drude's, unscreened. All electrons are taken to have one mean free path λ, which isn't calculated. Correlations that make electrons heavier are left out.", "These are the figures of the magnetic order that is given, and can change much with that order.", "The remaining notes are on the crystal's structure and ground state.", "r²SCAN puts the magnetic metals Cr, Fe and Co too low in energy beside many of their compounds, so one that has been made can seem unstable, most of all where that element is among its competing phases.", "r²SCAN can give a metal moments that are too large, or that the real one lacks, and can choose the wrong order."], "structure": {"cell": {"a": 2.808, "c": 19.703}, "sites": [["Fe", "2a", 0, 0, 0], ["Co", "4e", 0, 0, 0.1444], ["Co", "4e", 0, 0, 0.2855], ["Co", "4e", 0, 0, 0.428]], "relaxed_in": "r²SCAN", "starting_structure": "a calculated one from the Alexandria database"}, "values": {"plasma_frequency_eV": 7.4, "rms_fermi_velocity_1e5_m_per_s": 5.34, "resistivity_times_mean_free_path_1e-16_ohm_m2": 6.46, "lowest_plasma_frequency_eV": 7.28, "highest_plasma_frequency_eV": 7.46, "resistivity_times_mean_free_path_along_best_axis_1e-16_ohm_m2": 5.86, "resistivity_times_mean_free_path_along_worst_axis_1e-16_ohm_m2": 8.14, "spin_polarisation_of_current_percent": 58}, "ground_state": {"method": "r²SCAN", "program": "dft", "energy_above_hull_meV_per_atom": 3, "magnetic_order": "ferromagnetic"}, "notes_on_the_results": {"notes": ["The plasma frequency is 7.46 eV in the ab plane and 7.28 along c, with a root mean square of 7.40.", "The resistivity times λ is 5.86 × 10⁻¹⁶ Ω m² in the ab plane and 8.14 along c, with a harmonic mean of 6.46.", "The mean plasma frequency is 6.58 eV for the majority spin and 3.39 eV for the minority spin, which add in squares. In these sums the two spins have 0.13 and 0.68 states per eV and atom, with root-mean-square velocities of 11.8 and 2.68 × 10⁵ m/s. With one relaxation time, the current's spin polarisation is 58%, in favour of the majority spin."]}, "run_times": {"this_property": ["r²SCAN single point with band energies, 11 runs (7 atoms, 1,323 k-points, spin-polarised): from 8 s (bands at 119 k-points) to 20 s (bands at 320 k-points) on 16 vCPUs (AMD EPYC), summing to 3.2 min.", "BoltzTraP2, band interpolation and Boltzmann transport, 4 runs (7 atoms, 17 bands): from 37 s (245 irreducible k-points) to 79 s (1,596 irreducible k-points) on 4 vCPUs (AMD EPYC), summing to 3.4 min.", "Together these used 64 vCPU-minutes."]}}